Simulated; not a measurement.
{"formula": "Ca6Mg5Ga", "space_group": "Immm", "property": "relaxed structure and formation energy", "method": {"name": "r²SCAN", "program": "dft", "known_error": "On alloys and other crystals with few anions or none in our tests, it missed measured formation enthalpies by 0.05 eV per atom and volumes by 1.5% on average. Its competing phases and elements may have used any of our builds. Put on one zero, their energies agreed within 0.13 meV per atom in nine of ten, but about one magnetic run in fifty ended in another state."}, "notes": ["A learned potential took the relaxation's first steps, and DFT finished it. No distortion of lower symmetry was looked for, except any that an order of spins or orbitals brings, so the crystal may be unstable against one.", "The hull is built from a list of measured and predicted phases of these elements, in the same method. Most of those were relaxed by a learned potential and then loosely by DFT, which in a few left the potential's cell as it was.", "The states at the Fermi level are averaged over about 0.1 eV.", "A label such as Ca1 counts that element's sites, in the structure's order.", "The formation energy is relative to fcc Ca, hcp Mg and α-Ga.", "Our list of phases has no other structure of this formula, so none was compared."], "values": {"formation_energy_eV_per_atom": -0.149, "energy_above_hull_meV_per_atom": 40, "cohesive_energy_eV_per_atom": 2.14, "band_gap_eV": 0.0, "states_at_fermi_level_per_eV_per_atom": 0.66, "unenhanced_sommerfeld_coefficient_mJ_per_K2_per_mol_of_atoms": 1.56, "density_g_per_cm3": 2.0, "volume_Å3_per_atom": 29.85, "magnetic_order": "none", "dimensions_of_bonding": 3, "is_polar": false, "nearest_neighbours_Å": {"Ca–Ga": 3.23, "Ca–Mg": 3.33}, "neighbours": {"Ca1": "2 Ga at 3.29 Å, 6 Mg (2 at 3.47 and 4 at 3.48 Å) and 5 Ca (1 at 3.63 and 4 at 3.80 Å)", "Ca2": "1 Ga at 3.23 Å, 7 Mg at 3.33 to 3.45 Å and 3 Ca (1 at 3.76 and 2 at 3.80 Å)", "Mg1": "8 Ca (4 at 3.33 and 4 at 3.47 Å)", "Mg2": "8 Ca (4 at 3.43, 2 at 3.45 and 2 at 3.48 Å)", "Mg3": "8 Ca (4 at 3.35, 2 at 3.38 and 2 at 3.48 Å)", "Ga": "8 Ca (4 at 3.23 and 4 at 3.29 Å) [cube]"}, "shortest_distances_of_other_pairs_Å": {"Mg–Mg": 3.75, "Mg–Ga": 3.93}, "lowest_mixture_of_other_formulas": [{"formula": "CaMg2", "space_group": "P6_3/mmc", "share_of_atoms": 0.625, "formation_energy_eV_per_atom": -0.131, "structure_is_from": "the Materials Project"}, {"formula": "Ca28Ga11", "space_group": "Imm2", "share_of_atoms": 0.295, "formation_energy_eV_per_atom": -0.362, "structure_is_from": "the Materials Project"}, {"formula": "Ca", "share_of_atoms": 0.08}], "energy_above_that_mixture_meV_per_atom": 40}, "structure": {"cell": {"a": 5.5, "b": 7.87, "c": 16.553}, "sites": [["Ca", "4g", 0, 0.2695, 0], ["Ca", "8l", 0, 0.2391, 0.3415], ["Mg", "2b", 0, 0.5, 0.5], ["Mg", "4i", 0, 0, 0.1666], ["Mg", "4j", 0.5, 0, 0.3203], ["Ga", "2c", 0.5, 0.5, 0]], "relaxed_in": "r²SCAN", "before_relaxation": {"source": "a calculated one from the Alexandria database", "space_group": "Immm", "cell": {"a": 5.494, "b": 7.881, "c": 16.527}, "sites": [["Ca", "4g", 0, 0.268, 0], ["Ca", "8l", 0, 0.2399, 0.3404], ["Mg", "2b", 0, 0.5, 0.5], ["Mg", "4i", 0, 0, 0.1655], ["Mg", "4j", 0.5, 0, 0.3226], ["Ga", "2c", 0.5, 0.5, 0]]}}, "notes_on_the_results": {"notes": ["The relaxed crystal is itself among the listed phases, one from Alexandria.", "No lower state came from starting with parallel or opposed spins. The first, coarse run had moments, which died in the relaxation."]}, "run_times": {"relaxation_and_ground_state": ["The learned potential PET-MAD, first guess at the structure, which DFT may not use (12 atoms): 9 s on 4 vCPUs (Intel Xeon).", "r²SCAN single point, 2 runs (12 atoms): 10 s (120 k-points, light settings) and 17 s (24 k-points, spin-polarised) on 4 vCPUs (AMD EPYC).", "r²SCAN single point, 8 runs (12 atoms): from 8 s to 15 s (both of those: 120 k-points, spin-polarised, light settings) on 16 vCPUs (AMD EPYC), summing to 84 s.", "r²SCAN relaxation, 2 runs (12 atoms, 120 k-points, spin-polarised, 4 steps): 18 to 20 s each on 16 vCPUs (AMD EPYC).", "r²SCAN single point with band energies (12 atoms, 135 k-points, bands at 120 k-points): 14 s on 16 vCPUs (AMD EPYC).", "Together these used 39 vCPU-minutes."]}}